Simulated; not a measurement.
{"formula": "Ta5B2P", "space_group": "I4/mcm", "property": "electric field gradients and quadrupole couplings", "method": {"name": "r²SCAN", "program": "dft", "known_error": "In our tests on 74 crystals, 83 quadrupole couplings of various elements lay typically 10% from the measured ones, and within 25% four times in five, though small ones can be far off."}, "notes": ["The gradients are for atoms at rest. Vzz is the tensor's principal value of largest size. A coupling is the size of eQVzz/h, for the isotope's tabulated quadrupole moment Q (Stone, IAEA, INDC(NDS)-0833, 2021). A site's number counts its element's sites in the structure's order.", "Spin–orbit coupling is left out, which can move the gradients at and beside Ta. In our tests it moved some heavy elements' by next to nothing, and Bi's in Bi₂Se₃ by over half."], "caution": "Some of these results are doubtful; see the notes after them.", "values": {"sites": {"Ta1": {"Vzz_1e21_V_per_m2": 28.6, "asymmetry": 0.0, "isotope": "181Ta", "quadrupole_coupling_size_MHz": 2192, "highest_NQR_line_MHz": 470}, "Ta2": {"Vzz_1e21_V_per_m2": 10.8, "asymmetry": 0.99, "isotope": "181Ta", "quadrupole_coupling_size_MHz": 831, "highest_NQR_line_MHz": 159}, "B": {"Vzz_1e21_V_per_m2": 0.66, "asymmetry": 0.42, "Vzz_axis": "at right angles to c (towards a neighbouring B)", "isotope": "11B", "quadrupole_coupling_size_MHz": 0.646, "highest_NQR_line_MHz": 0.333}, "P": {"Vzz_1e21_V_per_m2": 2.93, "asymmetry": 0.0}}}, "structure": {"cell": {"a": 6.167, "c": 11.47}, "sites": [["Ta", "4c", 0, 0, 0], ["Ta", "16l", 0.1669, 0.6669, 0.1411], ["B", "8h", 0.3827, 0.8827, 0], ["P", "4a", 0, 0, 0.25]], "relaxed_in": "r²SCAN", "starting_structure": "a calculated one from the Alexandria database"}, "ground_state": {"method": "r²SCAN", "program": "dft", "energy_above_hull_meV_per_atom": 0, "magnetic_order": "none"}, "notes_on_the_results": {"notes": ["By Löwdin's projections, B's p orbital along the axis of Vzz holds 0.82 electrons, and the two across it 0.96 each on average. These counts move charge from anions to cations, so they compare only between sites with like neighbours, and to about 0.03 electron. In our tests an imbalance of under 0.2 electron followed the gradient poorly.", "At Ta1, Ta2 and P, a coarser mesh of k-points may change the gradient by up to a quarter, or by 0.04 × 10²¹ V/m² where it is small.", "Where the asymmetry is near 1, Vzz's sign and axis say little."]}, "run_times": {"this_property": ["r²SCAN single point with electric field gradients (16 atoms, 864 k-points): 9 s on 16 vCPUs (AMD EPYC).", "r²SCAN single point with electric field gradients (16 atoms, 432 k-points): 18 s on 4 vCPUs (AMD EPYC).", "r²SCAN single point (16 atoms, 432 k-points): 27 s on 4 vCPUs (AMD EPYC).", "Together these used 5.4 vCPU-minutes."]}}